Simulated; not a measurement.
{"material": "amorphous Sr₀.₉Al₀.₁O₁.₀₅ on GaN", "family": "amorphous insulators on GaN and silicon carbide", "design": {"channel": "GaN", "host": "Sr", "guest": "Al", "share": 0.1, "nitrogen": 0}, "what": "one cell of amorphous Sr₀.₉Al₀.₁O₁.₀₅", "formula": "Al6Sr49O58", "method": "Quenched from the melt with the learned potential PET-MAD, which also gave the vibrations, and relaxed with its cell in r²SCAN (our DFT code). The gap with vibrations is from one snapshot, so its difference from the gap at rest is noisy. A gap is at Γ. It passes over one filled level for every 20 anions, and up to as many empty ones that are spread over fewer than ten atoms. Our DFT code is version 0.2.0, and VASP is version 6.6.1, in our patched build r10. PET-MAD gives forces in two ways, as the gradient of its energy and by a quicker direct prediction, which needn't agree with it. This cell was quenched with the gradient, and the glasses in the method's own check against measurements with the direct forces. The optical permittivity is from r²SCAN in VASP.", "check_against_measurements": {"summary": "Barriers for holes were compared with 18 photoemission values from three groups, mostly of simple oxides on GaN. A change of insulator within one group's values was 0.63 eV off, against 1.03 eV for predicting no change, but among the metal oxides alone it was hardly better than predicting no change. Barriers for electrons failed the same check (1.6 eV off, no better than no change), and oxynitrides, the interface's own dipole and the other properties are unchecked.", "properties": {"barrier for holes": {"bar": "missed, with an error in a change of 0.63 eV, where 0.5 was allowed and predicting no change gives 1.03", "least_change_taken_as_resolved": "0.65 eV"}}, "failed": {"barrier for electrons": "an error in a change of 1.63 eV, against a bar of 0.50 and 1.60 for predicting no change"}}, "known_limit": "Against 12 measured cases on GaN and SiC, ten of this method's conduction edges were within about 0.8 eV, as often high as low. MgO's was about 3 eV too low, and that of an oxide of Al and Ti 1.5 eV too high. So a change in the barrier for electrons between insulators was no better than predicting none.", "caveats": ["By our own rule, a cell is partly crystallised if its cations' strongest Bragg peak is over half a perfect crystal's. Glassy ones have 0.15 to 0.4 of it, and some lie between.", "The hybrid's gaps of these glasses can miss those of real films by about 2 eV either way. Silica's is 9.9 eV against a measured 8.9 (Afanas'ev and Stesmans, 2000), and MgO's barriers on GaN are 2.3 eV for holes and 0.1 for electrons, against a measured 1.2 and 2.8 (Supardan and colleagues, 2019)."], "quench_ps": 13.8, "partly_crystallised": false, "density_g_cm3": 4.259, "optical_permittivity_zz": 3.285, "gap_ev": {"r2scan": 2.528, "hse06": 3.438, "dielectric_dependent_pbe0": 4.606, "dielectric_dependent_pbe0_with_vibrations": 4.538}, "cations": {"Al": {"anions_around": 4.0, "median_bond_angstrom": 1.784}, "Sr": {"anions_around": 5.184, "median_bond_angstrom": 2.498}}, "largest_force_left_ev_angstrom": 0.01, "structure_from_learned_potential": {"lattice_angstrom": [[12.886, 0.0, 0.0], [0.0, 12.886, 0.0], [0.0, 0.0, 12.886]], "sites_fractional": [["Sr", 0.0549, 0.165, 0.7997], ["Sr", 0.1414, 0.5883, 0.8057], ["Sr", 0.9784, 0.1085, 0.3602], ["Al", 0.185, 0.652, 0.3141], ["Sr", 0.7413, 0.1124, 0.6358], ["O", 0.6898, 0.097, 0.0054], ["O", 0.0639, 0.6152, 0.3663], ["O", 0.8625, 0.0375, 0.4951], ["Sr", 0.6917, 0.7983, 0.828], ["Sr", 0.55, 0.0931, 0.8859], ["O", 0.7548, 0.6399, 0.7502], ["O", 0.4256, 0.3303, 0.664], ["Sr", 0.4897, 0.2926, 0.3124], ["O", 0.6459, 0.8723, 0.2036], ["O", 0.3532, 0.0848, 0.2266], ["O", 0.5699, 0.9354, 0.7842], ["O", 0.5297, 0.4817, 0.8525], ["O", 0.176, 0.3636, 0.5052], ["O", 0.827, 0.5449, 0.2455], ["Al", 0.6886, 0.6689, 0.6339], ["O", 0.2733, 0.5489, 0.6751], ["Sr", 0.8357, 0.0276, 0.8943], ["Al", 0.4546, 0.871, 0.8348], ["Sr", 0.5612, 0.6297, 0.4428], ["Sr", 0.7115, 0.4063, 0.4553], ["Sr", 0.7142, 0.1649, 0.3768], ["Sr", 0.2083, 0.9819, 0.2552], ["O", 0.4268, 0.9378, 0.9526], ["Sr", 0.5463, 0.7576, 0.0513], ["Sr", 0.3656, 0.4044, 0.4996], ["O", 0.5134, 0.465, 0.3906], ["Sr", 0.8455, 0.3496, 0.1887], ["Sr", 0.6072, 0.37, 0.717], ["O", 0.8568, 0.1638, 0.2366], ["O", 0.4364, 0.186, 0.0095], ["O", 0.9164, 0.0706, 0.7079], ["O", 0.7236, 0.3843, 0.0476], ["Sr", 0.5071, 0.1758, 0.6044], ["O", 0.7267, 0.5811, 0.5362], ["Sr", 0.4659, 0.0344, 0.3802], ["O", 0.4283, 0.8427, 0.2178], ["Sr", 0.4343, 0.6143, 0.759], ["O", 0.3723, 0.8639, 0.7244], ["Sr", 0.3767, 0.5181, 0.2476], ["Sr", 0.7601, 0.0214, 0.1567], ["O", 0.0275, 0.9035, 0.5799], ["O", 0.1309, 0.9292, 0.0764], ["O", 0.5733, 0.6706, 0.2417], ["O", 0.6504, 0.1958, 0.7762], ["Sr", 0.6398, 0.4913, 0.1951], ["Sr", 0.9132, 0.7809, 0.6689], ["O", 0.29, 0.9713, 0.4564], ["Sr", 0.6063, 0.2457, 0.1066], ["O", 0.9123, 0.9455, 0.0499], ["O", 0.7743, 0.4104, 0.7959], ["O", 0.094, 0.72, 0.9288], ["Sr", 0.7806, 0.2708, 0.9055], ["Sr", 0.7336, 0.8926, 0.4542], ["O", 0.7229, 0.8026, 0.6171], ["Sr", 0.2615, 0.375, 0.7354], ["O", 0.6813, 0.3295, 0.2871], ["O", 0.1323, 0.1785, 0.2803], ["Sr", 0.296, 0.2378, 0.1504], ["O", 0.0169, 0.6247, 0.6598], ["O", 0.1865, 0.7877, 0.2922], ["Sr", 0.883, 0.5875, 0.4211], ["Sr", 0.3426, 0.8035, 0.3932], ["O", 0.605, 0.0268, 0.5191], ["Sr", 0.9039, 0.7357, 0.9711], ["Sr", 0.0652, 0.9002, 0.8906], ["Sr", 0.6958, 0.5293, 0.9121], ["O", 0.2868, 0.62, 0.4006], ["O", 0.5034, 0.7482, 0.8746], ["O", 0.1729, 0.2025, 0.0083], ["Sr", 0.096, 0.3624, 0.9662], ["O", 0.5515, 0.6732, 0.6274], ["O", 0.9391, 0.1766, 0.9411], ["Al", 0.5483, 0.8041, 0.2713], ["Sr", 0.8734, 0.5007, 0.6788], ["Sr", 0.217, 0.9447, 0.638], ["Sr", 0.2356, 0.1713, 0.4415], ["O", 0.1998, 0.59, 0.194], ["O", 0.8812, 0.853, 0.8366], ["O", 0.0262, 0.3874, 0.1436], ["Sr", 0.0216, 0.1458, 0.106], ["O", 0.1732, 0.0206, 0.8046], ["O", 0.8456, 0.7687, 0.3773], ["O", 0.666, 0.2592, 0.544], ["O", 0.0096, 0.9591, 0.2563], ["O", 0.7214, 0.7038, 0.0098], ["O", 0.2486, 0.4533, 0.908], ["Sr", 0.1496, 0.5589, 0.5394], ["Al", 0.9699, 0.0295, 0.5867], ["Al", 0.0065, 0.8963, 0.1356], ["Sr", 0.194, 0.7469, 0.086], ["O", 0.4151, 0.2024, 0.4543], ["O", 0.5933, 0.1114, 0.2501], ["O", 0.8997, 0.4149, 0.5019], ["O", 0.0671, 0.1206, 0.5456], ["O", 0.3069, 0.3587, 0.3008], ["O", 0.5375, 0.8205, 0.4076], ["Sr", 0.0177, 0.8237, 0.3874], ["Sr", 0.4835, 0.0115, 0.1269], ["O", 0.0709, 0.3504, 0.7604], ["Sr", 0.4187, 0.3856, 0.9612], ["Sr", 0.5318, 0.8703, 0.6101], ["Sr", 0.0215, 0.3044, 0.5825], ["Sr", 0.2779, 0.0607, 0.9528], ["Sr", 0.1288, 0.3723, 0.3099], ["Sr", 0.0063, 0.5701, 0.1788], ["Sr", 0.7798, 0.7291, 0.2072], ["O", 0.479, 0.4006, 0.1385], ["O", 0.9853, 0.76, 0.1433]]}, "structure_after_r2scan": {"lattice_angstrom": [[12.792, -0.1, -0.621], [-0.1, 13.184, -0.066], [-0.621, -0.066, 12.476]], "sites_fractional": [["Sr", 0.0445, 0.1665, 0.8], ["Sr", 0.177, 0.6142, 0.8226], ["Sr", 0.9976, 0.1051, 0.3667], ["Al", 0.2087, 0.6642, 0.3362], ["Sr", 0.7335, 0.1173, 0.6226], ["O", 0.686, 0.0996, 0.9928], ["O", 0.0829, 0.6288, 0.3788], ["O", 0.8604, 0.0571, 0.4844], ["Sr", 0.6816, 0.781, 0.8455], ["Sr", 0.5328, 0.0909, 0.8659], ["O", 0.7818, 0.6428, 0.7611], ["O", 0.3742, 0.2842, 0.6248], ["Sr", 0.5126, 0.3262, 0.3565], ["O", 0.6367, 0.8653, 0.226], ["O", 0.3564, 0.0317, 0.1739], ["O", 0.5695, 0.92, 0.791], ["O", 0.5105, 0.4777, 0.8352], ["O", 0.155, 0.3634, 0.4982], ["O", 0.8402, 0.5558, 0.2261], ["Al", 0.7098, 0.6738, 0.6356], ["O", 0.2673, 0.539, 0.6646], ["Sr", 0.828, 0.0233, 0.8903], ["Al", 0.4424, 0.8661, 0.8162], ["Sr", 0.5447, 0.6259, 0.4517], ["Sr", 0.7222, 0.4137, 0.5043], ["Sr", 0.7334, 0.1844, 0.3657], ["Sr", 0.2162, 0.9864, 0.2811], ["O", 0.4019, 0.9521, 0.9112], ["Sr", 0.5153, 0.6673, 0.0347], ["Sr", 0.3356, 0.446, 0.5025], ["O", 0.5237, 0.4532, 0.4963], ["Sr", 0.8549, 0.3615, 0.1796], ["Sr", 0.5596, 0.358, 0.6842], ["O", 0.8751, 0.1809, 0.237], ["O", 0.4398, 0.1982, 0.989], ["O", 0.9045, 0.0588, 0.7111], ["O", 0.7169, 0.3775, 0.03], ["Sr", 0.4915, 0.1491, 0.5678], ["O", 0.73, 0.5966, 0.5263], ["Sr", 0.4922, 0.0219, 0.3389], ["O", 0.4335, 0.7879, 0.1501], ["Sr", 0.4333, 0.6189, 0.7346], ["O", 0.3706, 0.8475, 0.6862], ["Sr", 0.3719, 0.5291, 0.2326], ["Sr", 0.7658, 0.0324, 0.1565], ["O", 0.0204, 0.91, 0.5816], ["O", 0.1264, 0.9279, 0.0978], ["O", 0.5702, 0.6485, 0.2506], ["O", 0.6194, 0.1868, 0.7451], ["Sr", 0.6576, 0.4937, 0.1822], ["Sr", 0.9205, 0.7883, 0.6825], ["O", 0.2913, 0.9966, 0.482], ["Sr", 0.5991, 0.2404, 0.1013], ["O", 0.9167, 0.9802, 0.0605], ["O", 0.7472, 0.3984, 0.7498], ["O", 0.1065, 0.7269, 0.947], ["Sr", 0.7607, 0.2638, 0.8848], ["Sr", 0.7399, 0.8917, 0.4347], ["O", 0.7397, 0.804, 0.6105], ["Sr", 0.2457, 0.3725, 0.73], ["O", 0.6992, 0.3573, 0.3042], ["O", 0.1533, 0.1752, 0.2929], ["Sr", 0.3189, 0.2165, 0.1953], ["O", 0.0259, 0.6336, 0.6929], ["O", 0.2089, 0.7987, 0.3298], ["Sr", 0.8729, 0.5966, 0.4124], ["Sr", 0.3406, 0.8175, 0.4797], ["O", 0.6094, 0.0146, 0.5106], ["Sr", 0.9156, 0.7025, 0.9499], ["Sr", 0.0647, 0.9034, 0.9116], ["Sr", 0.6903, 0.5118, 0.8872], ["O", 0.3233, 0.6233, 0.4144], ["O", 0.4734, 0.7462, 0.8737], ["O", 0.1801, 0.2184, 0.0359], ["Sr", 0.1003, 0.367, 0.9718], ["O", 0.5733, 0.6832, 0.6446], ["O", 0.9287, 0.1879, 0.9337], ["Al", 0.534, 0.7795, 0.2594], ["Sr", 0.9001, 0.4943, 0.7103], ["Sr", 0.2064, 0.9715, 0.6524], ["Sr", 0.2546, 0.189, 0.4756], ["O", 0.2102, 0.6179, 0.2035], ["O", 0.8769, 0.8471, 0.8576], ["O", 0.0271, 0.4132, 0.1377], ["Sr", 0.0225, 0.144, 0.1035], ["O", 0.1595, 0.0278, 0.8244], ["O", 0.8536, 0.7708, 0.3739], ["O", 0.6429, 0.2495, 0.5148], ["O", 0.0137, 0.9548, 0.2738], ["O", 0.6983, 0.6718, 0.0053], ["O", 0.2466, 0.4581, 0.9089], ["Sr", 0.1036, 0.5428, 0.5516], ["Al", 0.9625, 0.0312, 0.5912], ["Al", 0.0, 0.9015, 0.1429], ["Sr", 0.2342, 0.7764, 0.1101], ["O", 0.4149, 0.1767, 0.3846], ["O", 0.6147, 0.1073, 0.2336], ["O", 0.9166, 0.4469, 0.5264], ["O", 0.0685, 0.1197, 0.575], ["O", 0.3173, 0.3806, 0.3122], ["O", 0.5071, 0.8125, 0.3934], ["Sr", 0.0285, 0.8212, 0.4008], ["Sr", 0.495, 0.9573, 0.0912], ["O", 0.0559, 0.3517, 0.7504], ["Sr", 0.413, 0.3807, 0.962], ["Sr", 0.5603, 0.87, 0.6074], ["Sr", 0.0081, 0.2977, 0.57], ["Sr", 0.2831, 0.0778, 0.9765], ["Sr", 0.1349, 0.3618, 0.2988], ["Sr", 0.0193, 0.5931, 0.182], ["Sr", 0.7774, 0.7347, 0.1912], ["O", 0.4843, 0.4145, 0.1432], ["O", 0.9568, 0.7729, 0.1331]]}, "run_times": ["r²SCAN and HSE06 on the channel's crystal in our DFT code (4 atoms): 11 s on 16 vCPUs (Intel Xeon).", "melt and quench of the insulator on the channel with PET-MAD, 10 runs (290 atoms): 685 to 2,175 s each on 16 vCPUs (AMD EPYC, Intel Xeon).", "r²SCAN relaxation of the stack in our DFT code, 10 runs (380 atoms): 711 to 2,630 s each on 16 vCPUs (Intel Xeon).", "melt, quench and vibrations of the glass with PET-MAD, on its energy's gradient, 6 runs (113 atoms): 4,187 to 4,256 s each on 4 vCPUs (AMD EPYC).", "r²SCAN relaxation of the glass in our DFT code, 6 runs (113 atoms): 149 to 2,155 s each on 16 vCPUs (AMD EPYC, Intel Xeon).", "levels of the glass in our DFT code, once with HSE06 and twice with dielectric-dependent PBE0, 6 runs (113 atoms): 319 to 690 s each on 16 vCPUs (AMD EPYC, Intel Xeon)."]}